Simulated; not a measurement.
{"formula": "MgAlB14", "space_group": "Imma", "property": "phonon spectrum", "method": {"name": "harmonic phonons by finite displacements in r²SCAN", "program": "The DFT code for the forces and phonopy 4.13 for the interpolation, with our own scripts for the force constants and sums", "known_error": "In our tests on crystals that r²SCAN makes metals without moments, the entropy at 298 K was typically 2% from the measured one and at worst 13% too low (13 crystals), the highest optical frequency at Γ, without any longitudinal shift, typically 4% and at worst 14% (14), and the zone's boundary wasn't tested."}, "notes": ["The force constants are from frozen waves at 5 distinct wavevectors, on a superlattice that is at least 11 Å across.", "The electrons are smeared by 0.15 eV, which weakens any anomaly that comes from the Fermi surface.", "The sums over the modes are given whether or not the crystal survives to each temperature, and leave out anharmonicity, thermal expansion and the electrons' part.", "The k-points can move a metal's low modes far: in our tests a denser mesh raised one by half in one metal, and made a large imaginary one real in another.", "An instability that the Fermi surface causes between the calculated wavevectors could be missed, as could a weak one to a uniform strain.", "The Debye temperature is that of a Debye spectrum with the same mean frequency, and can lie far from the usual one, which rests on the sound waves.", "The dispersion's lines are in the reciprocal axes of the conventional cell, and run from Γ up to the wave that doubles the primitive cell. A point with * is interpolated, which is least sure for the lowest branches, and can make a real mode imaginary. Only the lowest and the highest modes are listed, and … stands for the rest.", "Wavevectors q are in the reciprocal axes of the conventional cell. After ≡ comes the shortest equivalent one."], "values": {"has_imaginary_modes": false, "highest_frequency_cm-1": 1072, "optical_frequencies_at_gamma_cm-1": [71, 153, 165, 173, 186, 219, 219, 247, 287, 311, 339, 340, 357, 365, 383, 399, 403, 411, 454, 481, 494, 497, 498, 507, 516, 535, 537, 544, 546, 547, 548, 562, 564, 565, 584, 586, 591, 593, 602, 613, 622, 623, 625, 633, 643, 644, 657, 673, 677, 680, 681, 683, 692, 705, 706, 721, 725, 727, 731, 732, 738, 760, 764, 764, 777, 785, 792, 805, 810, 813, 830, 831, 835, 835, 850, 857, 866, 871, 892, 898, 906, 917, 927, 959, 961, 971, 981, 989, 992, 997, 1021, 1064, 1065], "frequencies_at_zone_boundary_cm-1": {"q = (0, 1/2, 1/2)": [72, 153, 154, 169, 170, 171, 216, 220, 226, 250, 274, 287, 298, 312, 340, 353, 368, 380, 385, 396, 413, 414, 419, 430, 488, 503, 516, 517, 518, 529, 538, 549, 554, 566, 572, 580, 591, 591, 595, 597, 600, 606, 614, 617, 618, 619, 639, 642, 643, 644, 655, 661, 678, 683, 694, 698, 706, 718, 722, 723, 735, 735, 738, 756, 758, 765, 770, 772, 783, 787, 790, 798, 811, 826, 833, 845, 851, 852, 859, 873, 882, 894, 896, 907, 914, 922, 958, 968, 972, 976, 991, 993, 1006, 1012, 1064, 1066], "q = (0, 0, 1) ≡ (0, 1, 0)": [73, 150, 157, 171, 175, 195, 199, 228, 228, 246, 288, 297, 300, 322, 323, 346, 353, 363, 371, 410, 432, 442, 457, 493, 497, 501, 512, 520, 521, 524, 532, 538, 558, 558, 563, 567, 572, 575, 587, 588, 593, 602, 608, 615, 638, 638, 641, 642, 647, 662, 675, 683, 685, 688, 688, 694, 695, 698, 699, 717, 722, 722, 733, 761, 762, 767, 772, 777, 788, 794, 795, 797, 797, 824, 828, 842, 858, 859, 873, 876, 877, 888, 890, 905, 916, 932, 962, 970, 973, 986, 987, 988, 1002, 1014, 1057, 1072], "q = (1/2, 0, 1/2)": [122, 126, 160, 162, 190, 196, 223, 224, 248, 277, 278, 294, 324, 330, 339, 343, 372, 386, 398, 417, 422, 436, 446, 469, 495, 500, 513, 519, 534, 536, 545, 550, 564, 565, 570, 585, 588, 594, 597, 612, 612, 614, 614, 620, 623, 629, 632, 643, 647, 651, 659, 673, 676, 678, 682, 693, 694, 696, 718, 720, 724, 736, 738, 746, 759, 763, 764, 767, 771, 782, 783, 794, 810, 812, 812, 832, 837, 845, 853, 866, 873, 887, 894, 909, 929, 948, 960, 972, 980, 986, 986, 994, 1004, 1016, 1059, 1066], "q = (1/2, 1/2, 0)": [124, 124, 160, 160, 189, 189, 220, 220, 254, 254, 299, 299, 315, 315, 350, 350, 371, 371, 401, 401, 430, 430, 462, 462, 490, 490, 530, 530, 535, 535, 557, 557, 566, 566, 586, 586, 587, 587, 599, 599, 605, 605, 607, 607, 628, 628, 635, 635, 651, 651, 658, 658, 670, 670, 681, 681, 707, 707, 718, 718, 739, 739, 743, 743, 748, 748, 768, 768, 778, 778, 790, 790, 803, 803, 815, 815, 848, 848, 858, 858, 870, 870, 907, 907, 945, 945, 959, 959, 978, 978, 992, 992, 1013, 1013, 1064, 1064]}, "dispersion_cm-1": {"(ζ, 0, 0)": {"ζ = 0": [0, 0, 0, 71, 153, 165, 173, 186, 219, 219, 247, 287, 311, 339, 340, 357, 365, "…", 992, 997, 1021, 1064, 1065], "ζ = 1/2*": [124, 125, 152, 167, 182, 195, 211, 229, 251, 276, 287, 304, 309, 310, 331, "…", 996, 1014, 1015, 1060, 1066], "ζ = 1": [73, 150, 157, 171, 175, 195, 199, 228, 228, 246, 288, 297, 300, 322, 323, "…", 988, 1002, 1014, 1057, 1072]}, "(0, ζ, 0)": {"ζ = 0": [0, 0, 0, 71, 153, 165, 173, 186, 219, 219, 247, 287, 311, 339, 340, 357, 365, "…", 992, 997, 1021, 1064, 1065], "ζ = 1/2*": [69, 111, 130, 154, 169, 173, 174, 211, 225, 228, 239, 287, 330, 330, 334, "…", 990, 998, 1019, 1061, 1068], "ζ = 1": [73, 150, 157, 171, 175, 195, 199, 228, 228, 246, 288, 297, 300, 322, 323, "…", 988, 1002, 1014, 1057, 1072]}, "(0, 0, ζ)": {"ζ = 0": [0, 0, 0, 71, 153, 165, 173, 186, 219, 219, 247, 287, 311, 339, 340, 357, 365, "…", 992, 997, 1021, 1064, 1065], "ζ = 1/2*": [72, 144, 154, 154, 168, 198, 207, 213, 221, 229, 282, 294, 302, 324, 329, "…", 994, 1004, 1012, 1060, 1069], "ζ = 1": [73, 150, 157, 171, 175, 195, 199, 228, 228, 246, 288, 297, 300, 322, 323, "…", 988, 1002, 1014, 1057, 1072]}}, "density_of_states": {"bin_width_cm-1": 100, "percent_of_modes": [1, 6, 6, 7, 7, 15, 17, 16, 11, 10, 4]}, "mean_frequency_cm-1": 628, "mean_frequency_by_element_cm-1": {"Mg": 179, "Al": 326, "B": 682}, "debye_temperature_of_the_mean_frequency_K": 1205, "widest_gap_cm-1": 36, "branch_groups": [{"branches": 94, "range_cm-1": [0, 1021], "kinetic_energy_percent": {"B": 87}}, {"branches": 2, "range_cm-1": [1057, 1072], "kinetic_energy_percent": {"B": 100}}], "zero_point_energy_meV_per_atom": 116.8, "vibrational_free_energy_meV_per_atom": {"50 K": 117, "100 K": 117, "200 K": 114, "298 K": 108, "600 K": 64, "1000 K": -43}, "vibrational_entropy_J_per_K_mol_atoms": {"50 K": 0.2, "100 K": 1.0, "200 K": 4.1, "298 K": 8.0, "600 K": 19.8, "1000 K": 31.0}, "isochoric_heat_capacity_J_per_K_mol_atoms": {"50 K": 0.5, "100 K": 2.2, "200 K": 7.4, "298 K": 12.6, "600 K": 20.4, "1000 K": 23.1}, "isochoric_specific_heat_at_298_K_J_per_g_K": 0.996, "mean_on_site_force_constant_N_per_m": {"Mg": 54, "Al": 212, "B": 322}, "rms_displacement_along_one_axis_at_298_K_Å": {"Mg": 0.12, "Al": 0.069, "B": 0.058}, "rms_displacement_along_one_axis_at_0_K_Å": {"Mg": 0.067, "Al": 0.048, "B": 0.051}, "rms_displacement_by_axis_at_298_K_Å": {"Mg": {"a": 0.159, "b": 0.107, "c": 0.082}, "Al": {"a": 0.061, "b": 0.061, "c": 0.083}, "B": {"a": 0.057, "b": 0.059, "c": 0.058}}}, "structure": {"cell": {"a": 5.9, "b": 10.323, "c": 8.099}, "sites": [["Mg", "4e", 0, 0.25, 0.6519], ["Al", "4c", 0.25, 0.25, 0.25], ["B", "8h", 0, 0.0877, 0.1711], ["B", "8h", 0, 0.1491, 0.3827], ["B", "8h", 0, 0.1669, 0.9679], ["B", "16j", 0.1604, 0.0631, 0.8364], ["B", "16j", 0.2461, 0.0808, 0.0465]], "relaxed_in": "r²SCAN", "starting_structure": "a calculated one from the Alexandria database"}, "ground_state": {"method": "r²SCAN", "program": "dft", "energy_above_hull_meV_per_atom": 28, "magnetic_order": "none"}, "notes_on_the_results": {"notes": ["The zone's boundary is listed only where a wave doubles the cell. The softest mode there has 100% of its kinetic energy on Mg, and moves the atoms mostly along a. Mg moves furthest.", "The remaining notes are on the crystal's structure and ground state.", "The ground state's Fermi level lies about 1.4 eV above a gap of about 1.0 eV, with 2 electrons between them for every 32 atoms."]}, "run_times": {"this_property": ["r²SCAN single point, 124 runs: from 13 s (32 atoms, 192 k-points) to 69 s (64 atoms, 96 k-points) on 16 vCPUs (AMD EPYC), summing to 88 min.", "phonopy, phonon spectrum and thermal properties from given force constants (32 atoms): 6 s on 4 vCPUs (AMD EPYC).", "phonopy, phonon density of states from given force constants (32 atoms): 3 s on 4 vCPUs (AMD EPYC).", "phonopy, phonon dispersion from given force constants (32 atoms): 2 s on 4 vCPUs (AMD EPYC).", "Together these used 23 vCPU-hours."]}}